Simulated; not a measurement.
{"formula": "MnSeO4", "space_group": "Pnma", "property": "lattice thermal conductivity", "of": {"temperature_K": 600}, "method": {"name": "the phonons' Boltzmann equation with three-phonon, four-phonon and isotope scattering but none by spins, and wave-like tunnelling between branches, on forces from r²SCAN+U", "program": "The DFT code, phono3py 4.13 and FourPhonon 1.3, with our own scripts for the force constants", "known_error": "In our tests near 300 K, some in PBEsol, crystals that were too anharmonic for this method or had imaginary modes came out at 0.3 to 4 times the measured value."}, "notes": ["The forces are those of the antiferromagnetic state that was calculated, at 0 K. Heat that the spins carry is left out, and so is their scattering of phonons. That scattering would lower the lattice's part, above all where the spins are disordered. In our test at 300 K, MnF₂, MnO and MnTe, and NiO and Fe₂O₃ with a U, came out at 0.7 to 1.4 times their measured conductivities, but Cr₂O₃ at 3.4 times.", "An element's sites are numbered in the order in which the structure lists them.", "Wavevectors q are in the reciprocal axes of the conventional cell.", "The remaining notes are on the crystal's structure and ground state.", "In our tests on oxides of divalent Mn or Ni, the gap in r²SCAN with a U was mostly too narrow, by up to 1.8 eV.", "r²SCAN+U can choose the wrong magnetic order, or give one to a crystal that really has none."], "caution": "Some of these results are doubtful; see the notes after them.", "values": {"conductivity_W_per_m_K": null}, "structure": {"cell": {"a": 9.292, "b": 7.007, "c": 4.998}, "sites": [["Mn", "4a", 0, 0, 0], ["Se", "4c", 0.181, 0.25, 0.4815], ["O", "4c", 0.1236, 0.25, 0.7954], ["O", "4c", 0.3603, 0.25, 0.4575], ["O", "8d", 0.1263, 0.0541, 0.3363]], "relaxed_in": "r²SCAN+U (U = 1.7 eV on Mn)", "starting_structure": "a measured one from the Crystallography Open Database"}, "ground_state": {"method": "r²SCAN+U", "program": "dft", "energy_above_hull_meV_per_atom": 61, "magnetic_order": "antiferromagnetic"}, "notes_on_the_results": {"notes": ["The conductivity isn't settled, since at 600 K the calculated widths of its phonons are on average 10.5% of their frequencies, and we trust this perturbation theory only up to 8%. The fitted force constants give no imaginary phonon.", "The solution itself came to 1.16 W/(m K), as a mean over directions. That and the figures below may be far off, and count as no values. In our tests, crystals that were too anharmonic mostly came out at 0.4 to 0.9 times their measured conductivities, but CuI at 4 times. The force constants were fitted to the forces in 58 randomly displaced supercells, with Born charges found by perturbation theory with PBEsol+U, on the crystal as relaxed in that, with a U of 3.9 eV on Mn.", "By direction, the solution came to 1.32 W/(m K) along a, 1.14 along b and 1.00 along c.", "The heat capacity is 2.78 MJ/(m³ K). In displacements as large as classical thermal motion's, the cubic forces are 23% of the harmonic ones. The strongest bonds set that figure, which says little of a loosely held atom. Over all the modes, most of which carry little heat, the phonons' widths are on average 10.5% of their frequencies. Four-phonon collisions make 23% of the scattering of those that carry the heat.", "Half of the heat is carried by phonons below 56 cm⁻¹, and nine tenths below 235, in a spectrum that reaches 937 and whose widest gap runs from 501 to 777. Half is carried by free paths of over 3.6 nm, in modes that hold 0.81% of the heat capacity. Half is carried by phonons that are faster than 2.4 km/s, and half by those that live longer than 1.5 ps. These medians follow whichever modes still carry the heat, so more scattering can raise them.", "By frequency, in steps of 50 cm⁻¹ from zero, the shares of the heat are 43, 31, 7, 5, 4, 2, 1, 1 and 1%, with 5% above 450. By branch, counted from the lowest at each wavevector, the first 6 carry 26, 13, 17, 7, 2 and 2%, and the other 66 together 34%.", "These are the 8 modes with the largest shares of the heat on this mesh of 225 wavevectors, each with its number of equivalent wavevectors, its frequency, speed and lifetime, and their joint share: branch 3 at q = (1/5, 0, 0), ×2, 43 cm⁻¹, 5.5 km/s, 7.7 ps, 6.8%; branch 1 at q = (1/5, 1/5, 1/9), ×8, 35 cm⁻¹, 2.4 km/s, 5.1 ps, 3.2%; branch 1 at q = (0, 0, 1/9), ×2, 20 cm⁻¹, 2.6 km/s, 14 ps, 3.1%; branch 1 at q = (1/5, 0, 1/9), ×4, 27 cm⁻¹, 2.5 km/s, 8.5 ps, 3.0%; branch 3 at q = (0, 0, 1/9), ×2, 34 cm⁻¹, 4.4 km/s, 4.9 ps, 2.9%; branch 1 at q = (0, 1/5, 1/9), ×4, 30 cm⁻¹, 2.4 km/s, 7.6 ps, 2.9%; branch 3 at q = (1/5, 0, 1/9), ×4, 53 cm⁻¹, 4.2 km/s, 2.8 ps, 2.6%; branch 1 at q = (1/5, 0, 0), ×2, 19 cm⁻¹, 2.4 km/s, 14 ps, 2.3%. The modes nearest Γ also stand for the longer waves that the mesh misses, so their shares, and those of the lowest frequencies, depend on the mesh. The four-phonon rates are sampled at random, so the lifetime and share of a mode that is scattered mostly that way can be far off.", "It would be 24% higher without four-phonon scattering, the same with one isotope of each element, and the same by relaxation times. Tunnelling between modes gives 48% of it, or 0.56 W/(m K), which is left out of the shares of the heat above. Our own correction for the longest sound waves, which phono3py's mesh samples poorly, gives 8% of the conductivity. In grains of 100 nm, whose walls scatter every phonon, it is 1.10 W/(m K), or 95% as much. Of the heat in those grains, tunnelling aside, half is carried below 60 cm⁻¹ and nine tenths below 254, and the lowest three branches carry 52%. With the bulk crystal's tunnelling, the conductivity within such a grain is 1.24 W/(m K) along a, 1.11 along b and 0.95 along c. Tunnelling isn't calculated again for the mean values without four-phonon scattering, with one isotope of each element and in grains, but is held at 0.56 W/(m K).", "By the fitted force constants, the lowest optical mode at Γ is 47 cm⁻¹, moving the atoms mostly along c, with 38% of its kinetic energy on O (25% on O3 and 13% on O1), 35% on Se and 27% on Mn; and the lowest mode of the waves that double the cell, at q = (1/2, 0, 0), is 38 cm⁻¹, moving the atoms mostly along c, with 38% of its kinetic energy on Se, 35% on O (21% on O3 and 11% on O1) and 27% on Mn. Under 40 cm⁻¹ the fit can be off by tens of cm⁻¹, and can hide a weak instability.", "At 600 K its phonons are strongly damped. Heat then also shifts their frequencies, which is left out, and can change the value by a third or more.", "A separate calculation of its harmonic spectrum, by frozen waves, found no imaginary mode at its own wavevectors."]}, "run_times": {"this_property": ["Drawing of randomly displaced supercells: 2 s on 4 vCPUs (Intel Xeon).", "r²SCAN+U single point, 62 runs (spin-polarised): from 17 s (72 atoms, 4 k-points) to 67 s (120 atoms, 6 k-points) on 16 vCPUs (AMD EPYC), summing to 32 min.", "PBEsol+U single point (24 atoms, 36 k-points, spin-polarised): 21 s on 4 vCPUs (AMD EPYC).", "PBEsol+U single point (24 atoms, 120 k-points, spin-polarised): 14 s on 16 vCPUs (AMD EPYC).", "PBEsol+U relaxation (24 atoms, 36 k-points, spin-polarised, 6 steps): 14 s on 16 vCPUs (AMD EPYC).", "PBEsol+U single point with band energies, 2 runs (24 atoms, 120 k-points, spin-polarised): 22 s (bands at 25 k-points) and 28 s (bands at 75 k-points) on 16 vCPUs (AMD EPYC).", "PBEsol+U DFPT permittivity and Born charges with their ground state (24 atoms, 48 k-points, 192-point k-mesh for the field's response in a reduced basis, spin-polarised): 5.0 min on 16 vCPUs (AMD EPYC).", "phono3py and FourPhonon, phonon Boltzmann transport with three-phonon scattering and randomly sampled four-phonon processes, after a fit of force constants to given forces (24 atoms, 225 three-phonon q-points): 4.3 min on 16 vCPUs (Intel Xeon).", "Together these used 11 vCPU-hours."]}}